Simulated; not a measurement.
{"film": "amorphous InGaZnO₄ of low density (4.75 g/cm³)", "defect": "one added H", "series": "Added H atoms in amorphous InGaZnO₄ of low density (4.75 g/cm³), from site to site", "method": "Plane-wave PAW DFT in our DFT code, at the one k-point (¼, ¼, ¼) and at the film's own fixed lattice. r²SCAN found the structures, with the middle of a smooth cutoff at 330 eV in the searches and then at 540 eV. HSE06, DD-PBE0 and HISS are single points at those structures, at 510 eV. DD-PBE0 has 1/ε∞ = 0.337 of exact exchange, by the film's calculated ε∞, and HISS is a double range-separated hybrid. An even number of electrons was relaxed without spin, and then tested for a lower magnetic state in r²SCAN, but in the hybrids only at saddles with a narrow gap. \"HSE06, relaxed\" is no single point, but has each structure converged again in HSE06. At each charge DFT relaxed starting structures about the site, and for a full shell that stayed there a learned potential proposed more. The lowest form at the site was taken, which needn't be the lowest in the cell. Where hops were searched, it then settled, step by step, into any lower minimum that it reaches with its electrons kept, either over less than 0.2 eV or, if that minimum is no hop away, by a way no higher than its lowest hop. Values are for the settled form unless they say otherwise. H was searched throughout one sphere, of radius 3.5 Å about an O, so its forms lie at different places. At +1 it's a hydroxyl. At −1 it was searched as H⁻ on metal, and separately as a hydroxyl beside two electrons that metals trap within 4.2 Å of the H, and a level takes the lower of those in each method unless it says otherwise. That second search mostly began by drawing two metals together as the O between them made way. It had no learned potential, hops or settling, so how fast its form arises is unknown, and charge 0 wasn't started from it. A hop moves an O or H by over 1.5 Å to another site, or changes what an H is bonded to. It keeps any trapped electrons at every minimum and saddle on its way, and in r²SCAN has a barrier back of at least 0.15 eV. Its barrier is r²SCAN's highest saddle over the start, with no zero-point energy or correction for images. Where it has several, those within 0.1 eV of that one were tested too, and some lower ones, as where its prefactor is large. Its rate adds the waiting time over any of them that lengthens the wait by a quarter or more in some method. An untested one may still be the slowest. A rate is along that one way, and counts no time in any minimum but the start. A hop's end may fall further. A single hop may be undone, so these aren't the activation energies of diffusion. Climbing-image nudged elastic bands (NEBs) ran towards the likeliest neighbouring minima. A saddle was sought at each hump, and any that converged was relaxed down both sides, until saddles, or NEBs with no hump, joined the two ends, or a few rounds had run. The lowest hops found are given, with each sort of end in turn. Rates are from harmonic transition-state theory with quantum modes and no thermal expansion, times Skodje and Truhlar's tunnelling factor for a parabolic barrier. A prefactor is one saddle's rate divided by exp(−barrier/kT), so it includes the zero-point energy, which the barrier leaves out. Every method's rate has r²SCAN's prefactor, in which any other mode within 15 cm⁻¹ of zero counts as 15. The modes are the whole cell's, at the lower cutoff. Structures and charges are r²SCAN's. In, Ga and Zn count as bonded to O within 2.65, 2.35 and 2.5 Å, and to H within 2.45, 2.2 and 2.25. A bond to O is broken or made if it passes that by 0.15 Å on both sides. Coordinates are in Å from the O, the vacant site, the H or the middle of two H.", "film's_making": "The film is modelled by 8 cubic, periodic and stoichiometric cells of 168 atoms, with no surface and no hydrogen of their own. A learned potential cooled each from a melt, at 10 K/ps from 1,900 to 700 K, in a swollen box that it then released, which left it less dense, with wider voids. r²SCAN relaxed the cells to zero pressure, though a cube keeps a shear stress of about 1 GPa, and aged them: it put a vacancy (neutral, and +2) or a proton at each O, or a hydride beside each metal atom, relaxed, undid that and relaxed again, and kept any form that was over 0.04 eV lower with no O–O or metal–metal bond. A wider search can still find lower ones. A sputtered or ALD film isn't made so, and its structure may differ.", "known_errors": "At 34 sites r²SCAN's search was repeated with twice the effort and another seed. Of their 50 lowest barriers, 37 stayed within 0.05 eV. The rest moved by a median of 24%, and three several-fold, mostly as the defect began in another form. At the full cutoff and with opposite finite differences, 12 hops' r²SCAN prefactors moved by 0.08 of a decade (root mean square; 20%), but the harmonic approximation itself wasn't tested. Converged again in cells eight times as large, in r²SCAN at the lower cutoff, 61 barriers moved by 0.10 eV (root mean square; 12% of their mean), and most where the defect rearranges the film widely. Nine more had saddles whose filled level lay over r²SCAN's conduction edge or within 0.3 eV of it, and at least four of those ionised. Even with their electrons kept at the defect, the nine fell by 25% on average (17% in HSE06 at those structures), and two by over 75%. At the same structures, 31 r²SCAN barriers differed in VASP by 0.05 eV (root mean square; 6%). Against the RPA at the same structures, 36 barriers of defects with H were on average 12% lower in r²SCAN, and 7 to 8% in HSE06 and DD-PBE0, while HISS's scattered by 12%. For 24 of bare vacancies, the root mean square difference was 5% in HSE06 and DD-PBE0, 10% in r²SCAN and 14% in HISS. ", "lab_check": "We found no measurement of single hops in a film, or of H⁻'s, so only H⁺'s long-range diffusion was tested. For H⁺ in crystalline In₂O₃, HSE06's diffusivity at 450 °C was 6 times the measured one, within our bar of 30 times, but its activation energy was 44% (0.21 eV) too high, which misses our bar of 25%. In amorphous InGaZnO₄, HSE06's diffusivity (a geometric mean of eight cells) was off from four measured ones by a factor of 12 (from the logarithms' root mean square), within the bar of 30, being about 12 times too low at 100 °C and 19 times too high at 400. Its activation energy was 54% (0.44 eV) over the slope through those four, which misses the bar of 25%, and the other methods' were 46 to 68% over. The search was widened after the first comparison, in which HSE06 had a factor of 14 and 61%. The four are from one study, by way of a later paper's figure, of films rich in H whose ratio we took to be 1:1:1, and don't lie on one line: deuterium's slope up to 200 °C is 0.89 eV, and H's from 300 °C is 1.29. In crystalline ZnO, where we set no bar as measured slopes disagree, HSE06's diffusivity at 300 °C was about 85 times two measured ones, which traps may lower. Models of films' anneals and transistors' drift that were built on like calculations have missed their tests against measurements.", "cell": {"atoms": "In24 Ga24 Zn24 O96", "side_Å": 13.84, "film's_density_g/cm³": 4.75}, "site": "cell 6, site 84, an O that was chosen at random, apart from its cell's others", "charges": [{"charge": "+1", "start": {"hydrogen_is": "a hydroxyl", "hydrogen": [{"nearest_O_Å": 0.993, "next_O_Å": 1.71, "between_those_O_Å": 2.65, "nearest_O's_metals": "Ga at 1.87 Å (4 O), In at 2.19 Å (6 O), In at 2.60 Å (5 O)", "Bader_charge_e": 0.63}]}, "search": "18 relaxations at neighbouring places, 32 NEBs and 29 saddles", "hops": [{"hop": "the proton moves to another O", "saddles_on_the_way": 2, "at_the_highest": "H turns on its O", "H_moves_Å": [2.89], "film's_change": {"furthest_move": "O by 0.46 Å", "bonds_broken": "1 Ga–O"}, "saddle": {"its_unstable_mode_moves_most": "H", "hydrogen": [{"nearest_O_Å": 0.962, "next_O_Å": 2.71, "between_those_O_Å": 3.15, "nearest_O's_metals": "Ga at 1.88 Å (4 O), Ga at 1.93 Å (4 O)", "Bader_charge_e": 0.6}], "atoms_within_3.5_Å_of_the_moving_H_xyz": "H 0.00 0.00 0.00; O 0.46 -0.82 -0.20; Ga -0.32 -2.52 -0.05; Ga 2.35 -0.85 -0.57; Ga -2.64 -0.44 0.34; O 0.36 0.55 2.63; O -2.53 0.73 -0.95; O -2.07 -2.14 0.32; O -1.17 2.65 0.88; Ga 1.98 1.13 2.02; O 3.01 -0.08 1.00; O 2.46 -0.28 -2.24; O -2.82 0.34 1.97", "imaginary_wavenumber_cm⁻¹": 442}, "end": {"hydrogen_is": "a hydroxyl", "hydrogen": [{"nearest_O_Å": 0.974, "next_O_Å": 2.46, "between_those_O_Å": 2.8, "nearest_O's_metals": "Ga at 1.94 Å (4 O), Ga at 2.00 Å (4 O)", "Bader_charge_e": 0.61}]}, "end_over_the_start_eV": {"r²SCAN": 0.45, "HSE06": 0.47, "DD-PBE0": 0.49, "HISS": 0.53, "HSE06, relaxed": 0.47}, "barrier_eV": {"r²SCAN": 0.73, "HSE06": 0.74, "DD-PBE0": 0.78, "HISS": 0.83, "HSE06, relaxed": 0.75}, "barrier's_range_across_methods": {"eV": 0.1, "percent_of_their_mean": 13}, "zero-point_change_eV": -0.04, "rates": {"100 °C": {"prefactor_THz": 210.0, "log10_of_the_rate_per_second": {"r²SCAN": 4.5, "HSE06": 4.3, "DD-PBE0": 3.8, "HISS": 3.2, "HSE06, relaxed": 4.2}, "range_in_decades": 1.3, "H's_rate_over_D's": 1.3}, "250 °C": {"prefactor_THz": 200.0, "log10_of_the_rate_per_second": {"r²SCAN": 7.3, "HSE06": 7.1, "DD-PBE0": 6.8, "HISS": 6.3, "HSE06, relaxed": 7.1}, "range_in_decades": 0.9, "H's_rate_over_D's": 1.3}, "400 °C": {"prefactor_THz": 210.0, "log10_of_the_rate_per_second": {"r²SCAN": 8.9, "HSE06": 8.7, "DD-PBE0": 8.5, "HISS": 8.1, "HSE06, relaxed": 8.7}, "range_in_decades": 0.7, "H's_rate_over_D's": 1.3}}}, {"hop": "the proton moves to another O", "saddles_on_the_way": 1, "H_moves_Å": [2.59], "film's_change": {"furthest_move": "O by 0.85 Å", "move_over_0.5_Å": "1 O and 1 Ga", "bonds_made": "1 Ga–O"}, "saddle": {"its_unstable_mode_moves_most": "H", "hydrogen": [{"nearest_O_Å": 1.184, "next_O_Å": 1.24, "between_those_O_Å": 2.39, "nearest_O's_metals": "Ga at 1.85 Å (4 O), In at 2.10 Å (6 O)", "Bader_charge_e": 0.6}], "atoms_within_3.5_Å_of_the_moving_H_xyz": "H 0.00 0.00 0.00; O 0.46 -0.87 0.66; O -0.64 1.02 -0.29; In -0.90 -0.07 2.04; Ga 0.86 2.09 -0.56; Ga -1.12 -2.12 -0.66; Ga 2.29 -0.65 0.74; O 2.33 1.07 0.09; Ga -1.97 0.68 -1.62; O -2.13 -1.49 0.87; O -1.71 -1.05 -1.96; O 0.64 -2.79 -1.18; O -0.23 1.77 2.89; O 1.22 2.27 -2.32", "imaginary_wavenumber_cm⁻¹": 631}, "end": {"hydrogen_is": "a hydroxyl", "hydrogen": [{"nearest_O_Å": 0.991, "next_O_Å": 1.71, "between_those_O_Å": 2.62, "nearest_O's_metals": "Ga at 1.90 Å (4 O), Ga at 1.99 Å (4 O)", "Bader_charge_e": 0.6}]}, "end_over_the_start_eV": {"r²SCAN": 0.76, "HSE06": 0.77, "DD-PBE0": 0.75, "HISS": 0.8, "HSE06, relaxed": 0.76}, "barrier_eV": {"r²SCAN": 0.95, "HSE06": 0.96, "DD-PBE0": 0.96, "HISS": 1.0, "HSE06, relaxed": 0.94}, "barrier's_range_across_methods": {"eV": 0.06, "percent_of_their_mean": 6}, "zero-point_change_eV": -0.09, "rates": {"100 °C": {"prefactor_THz": 420.0, "log10_of_the_rate_per_second": {"r²SCAN": 1.8, "HSE06": 1.7, "DD-PBE0": 1.7, "HISS": 1.1, "HSE06, relaxed": 1.9}, "range_in_decades": 0.8, "H's_rate_over_D's": 3.2}, "250 °C": {"prefactor_THz": 180.0, "log10_of_the_rate_per_second": {"r²SCAN": 5.1, "HSE06": 5.1, "DD-PBE0": 5.1, "HISS": 4.6, "HSE06, relaxed": 5.2}, "range_in_decades": 0.6, "H's_rate_over_D's": 2.4}, "400 °C": {"prefactor_THz": 120.0, "log10_of_the_rate_per_second": {"r²SCAN": 6.9, "HSE06": 6.9, "DD-PBE0": 6.9, "HISS": 6.6, "HSE06, relaxed": 7.0}, "range_in_decades": 0.5, "H's_rate_over_D's": 2.0}}}, {"hop": "the proton moves to another O", "saddles_on_the_way": 1, "H_moves_Å": [1.99], "film's_change": {"furthest_move": "O by 0.49 Å"}, "saddle": {"its_unstable_mode_moves_most": "H", "hydrogen": [{"nearest_O_Å": 1.189, "next_O_Å": 1.3, "between_those_O_Å": 2.41, "nearest_O's_metals": "Ga at 1.92 Å (4 O), Ga at 1.96 Å (4 O), In at 2.39 Å (6 O)", "Bader_charge_e": 0.63}], "atoms_within_3.5_Å_of_the_moving_H_xyz": "H 0.00 0.00 0.00; O -1.14 0.06 -0.34; O 1.13 0.55 0.30; In -0.33 2.09 0.63; Ga -0.82 -0.32 -2.23; O -0.19 0.93 2.55; O 1.03 -0.76 -2.43; Ga -2.78 -0.57 0.44; Ga 2.77 1.13 -0.38; In 1.87 0.53 2.52; O -0.31 2.84 -1.43; O -1.17 -2.14 -2.21; O -2.40 -1.16 2.09", "imaginary_wavenumber_cm⁻¹": 1080}, "end": {"hydrogen_is": "a hydroxyl", "hydrogen": [{"nearest_O_Å": 0.976, "next_O_Å": 2.22, "between_those_O_Å": 2.74, "nearest_O's_metals": "Ga at 1.97 Å (4 O), Ga at 2.03 Å (4 O), In at 2.43 Å (6 O)", "Bader_charge_e": 0.61}]}, "end_over_the_start_eV": {"r²SCAN": 0.65, "HSE06": 0.66, "DD-PBE0": 0.67, "HISS": 0.7, "HSE06, relaxed": 0.66}, "barrier_eV": {"r²SCAN": 0.96, "HSE06": 0.99, "DD-PBE0": 1.05, "HISS": 1.1, "HSE06, relaxed": 0.99}, "barrier's_range_across_methods": {"eV": 0.15, "percent_of_their_mean": 15}, "zero-point_change_eV": -0.12, "rates": {"100 °C": {"prefactor_THz": 270.0, "log10_of_the_rate_per_second": {"r²SCAN": 1.5, "HSE06": 1.0, "DD-PBE0": 0.3, "HISS": -0.5, "HSE06, relaxed": 1.0}, "range_in_decades": 2.0, "H's_rate_over_D's": 4.9}, "250 °C": {"prefactor_THz": 71.0, "log10_of_the_rate_per_second": {"r²SCAN": 4.6, "HSE06": 4.3, "DD-PBE0": 3.8, "HISS": 3.2, "HSE06, relaxed": 4.3}, "range_in_decades": 1.4, "H's_rate_over_D's": 3.0}, "400 °C": {"prefactor_THz": 38.0, "log10_of_the_rate_per_second": {"r²SCAN": 6.4, "HSE06": 6.2, "DD-PBE0": 5.7, "HISS": 5.3, "HSE06, relaxed": 6.1}, "range_in_decades": 1.1, "H's_rate_over_D's": 2.3}}}]}, {"charge": "−1", "start": {"hydrogen_is": "H on metal", "hydrogen": [{"nearest_O_Å": 2.715, "its_metals": "Ga at 1.56 Å (3 O)", "Bader_charge_e": -0.4}]}, "search": "43 relaxations at neighbouring places, 23 NEBs and 40 saddles", "ionising": "It can give electrons to the conduction band, as it becomes a hydroxyl. In r²SCAN the lowest such way found has its top 1.67 eV over the start. That is only an upper bound, and has no rate, since the band lies well over its true edge at this k-point.", "hops": [{"hop": "H moves among the metals", "saddles_on_the_way": 1, "H_moves_Å": [2.91], "film's_change": {"furthest_move": "Ga by 1.33 Å", "move_over_0.5_Å": "1 Ga, 1 Zn and 1 O", "bonds_broken": "1 Zn–O", "bonds_made": "1 Ga–O"}, "saddle": {"its_unstable_mode_moves_most": "Ga", "hydrogen": [{"nearest_O_Å": 2.542, "its_metals": "Zn at 1.71 Å (4 O), Ga at 2.01 Å (3 O)", "Bader_charge_e": -0.46}], "atoms_within_3.5_Å_of_the_moving_H_xyz": "H 0.00 0.00 0.00; Zn -0.05 1.36 1.04; Ga 1.79 -0.82 -0.37; O 2.04 -0.52 1.43; O 2.07 0.29 -1.70; Ga 0.61 -1.29 2.32; O -0.67 0.02 2.64; O 0.45 2.65 -0.56; O -0.04 -2.55 1.15; Ga 2.08 2.03 -1.22; Zn -2.51 -0.04 2.09", "imaginary_wavenumber_cm⁻¹": 87}, "end": {"hydrogen_is": "H on metal", "hydrogen": [{"nearest_O_Å": 2.687, "its_metals": "Zn at 1.62 Å (3 O), Zn at 1.90 Å (4 O)", "Bader_charge_e": -0.42}]}, "end_over_the_start_eV": {"r²SCAN": -1.05, "HSE06": -1.03, "DD-PBE0": -1.12, "HISS": -1.16, "HSE06, relaxed": -1.02}, "barrier_eV": {"r²SCAN": 0.42, "HSE06": 0.45, "DD-PBE0": 0.43, "HISS": 0.44, "HSE06, relaxed": 0.45}, "barrier's_range_across_methods": {"eV": 0.03, "percent_of_their_mean": 7}, "zero-point_change_eV": -0.01, "rates": {"100 °C": {"prefactor_THz": 2.7, "log10_of_the_rate_per_second": {"r²SCAN": 6.8, "HSE06": 6.4, "DD-PBE0": 6.7, "HISS": 6.5, "HSE06, relaxed": 6.4}, "range_in_decades": 0.4, "H's_rate_over_D's": 1.3}, "250 °C": {"prefactor_THz": 2.3, "log10_of_the_rate_per_second": {"r²SCAN": 8.3, "HSE06": 8.1, "DD-PBE0": 8.2, "HISS": 8.1, "HSE06, relaxed": 8.0}, "range_in_decades": 0.3, "H's_rate_over_D's": 1.2}, "400 °C": {"prefactor_THz": 2.1, "log10_of_the_rate_per_second": {"r²SCAN": 9.2, "HSE06": 9.0, "DD-PBE0": 9.1, "HISS": 9.0, "HSE06, relaxed": 9.0}, "range_in_decades": 0.2, "H's_rate_over_D's": 1.1}}}, {"hop": "H moves among the metals", "saddles_on_the_way": 1, "H_moves_Å": [2.33], "film's_change": {"furthest_move": "Ga by 1.29 Å", "move_over_0.5_Å": "3 Ga and 1 O", "bonds_broken": "2 Ga–O", "bonds_made": "2 Ga–O and 1 Zn–O"}, "saddle": {"its_unstable_mode_moves_most": "Ga", "hydrogen": [{"nearest_O_Å": 2.532, "its_metals": "Ga at 1.63 Å (3 O)", "Bader_charge_e": -0.45}], "atoms_within_3.5_Å_of_the_moving_H_xyz": "H 0.00 0.00 0.00; Ga 1.53 0.46 0.31; Ga -1.46 -1.21 1.55; O 0.21 -1.29 2.17; O 2.14 1.69 -0.83; O 2.61 -1.07 0.45; O 1.55 1.25 2.07; O -2.74 0.02 1.61; Ga 0.39 0.11 3.36; Zn 1.87 -2.30 1.70", "imaginary_wavenumber_cm⁻¹": 100}, "end": {"hydrogen_is": "H on metal", "hydrogen": [{"nearest_O_Å": 2.912, "its_metals": "Ga at 1.53 Å (3 O)", "Bader_charge_e": -0.35}]}, "end_over_the_start_eV": {"r²SCAN": -1.22, "HSE06": -1.29, "DD-PBE0": -1.33, "HISS": -1.37, "HSE06, relaxed": -1.28}, "barrier_eV": {"r²SCAN": 0.84, "HSE06": 0.88, "DD-PBE0": 0.97, "HISS": 1.04, "HSE06, relaxed": 0.88}, "barrier's_range_across_methods": {"eV": 0.2, "percent_of_their_mean": 22}, "zero-point_change_eV": -0.08, "rates": {"100 °C": {"prefactor_THz": 97.0, "log10_of_the_rate_per_second": {"r²SCAN": 2.6, "HSE06": 2.1, "DD-PBE0": 0.8, "HISS": -0.1, "HSE06, relaxed": 2.1}, "range_in_decades": 2.7, "H's_rate_over_D's": 1.2}, "250 °C": {"prefactor_THz": 67.0, "log10_of_the_rate_per_second": {"r²SCAN": 5.7, "HSE06": 5.4, "DD-PBE0": 4.5, "HISS": 3.8, "HSE06, relaxed": 5.4}, "range_in_decades": 1.9, "H's_rate_over_D's": 1.1}, "400 °C": {"prefactor_THz": 56.0, "log10_of_the_rate_per_second": {"r²SCAN": 7.4, "HSE06": 7.2, "DD-PBE0": 6.5, "HISS": 5.9, "HSE06, relaxed": 7.2}, "range_in_decades": 1.5, "H's_rate_over_D's": 1.1}}}]}], "note_on_the_runs": "A run of rough relaxations has up to four, with the time of all and the steps of the longest.", "run_times": ["rough r²SCAN relaxations of a search, in our DFT code, 17 runs (169 atoms): 145 to 997 s each on 8 vCPUs (AMD EPYC).", "rough r²SCAN bands, with their saddles and descents, in our DFT code, 55 runs (169 atoms): 179 to 2,871 s each on 8 vCPUs (AMD EPYC, Intel Xeon).", "r²SCAN saddle search and single point, in our DFT code, 6 runs (169 atoms): 353 to 845 s each on 8 vCPUs (AMD EPYC).", "single points in HSE06, DD-PBE0, HISS, with the search for lower states, in our DFT code, 10 runs (169 atoms): 41 to 74 s each on one H200.", "HSE06 saddle search and single point, in our DFT code, 5 runs (169 atoms): 31 to 43 s each on one H200.", "r²SCAN relaxation and single point, in our DFT code, 5 runs (169 atoms): 283 to 371 s each on 8 vCPUs (AMD EPYC).", "HSE06 relaxation and single point, in our DFT code, 5 runs (169 atoms): 23 to 31 s each on one H200.", "the whole cell's rough r²SCAN force constants, by finite differences, in our DFT code (169 atoms): 228 s on one H100.", "the whole cell's rough r²SCAN force constants, by finite differences, in our DFT code, 6 runs (169 atoms): 197 to 231 s each on one H200."]}